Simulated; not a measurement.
{"formula": "Ca3In", "space_group": "P6_3/mmc", "property": "electric field gradients and quadrupole couplings", "method": {"name": "r²SCAN", "program": "dft", "known_error": "These runs use the DFT code's usual PAW data, as the ground state did."}, "notes": ["The gradients are for atoms at rest. Vzz is the tensor's principal value of largest size. A coupling is the size of eQVzz/h, for the isotope's tabulated quadrupole moment Q (Stone, IAEA, INDC(NDS)-0833, 2021). A site's number counts its element's sites in the structure's order.", "Spin–orbit coupling is left out, which can move the gradients at and beside In. In our tests it moved some heavy elements' by next to nothing, and Bi's in Bi₂Se₃ by over half.", "The gradients are those of the magnetic state, whose order, uneven filling of the orbitals or slight distortion can give a site a gradient or an asymmetry that the structure's symmetry forbids. Where it makes a site's atoms differ, the largest is given. An NQR line leaves out the hyperfine field of that order, which would split it."], "caution": "Some of these results are doubtful; see the notes after them.", "values": {"sites": {"Ca1": {"Vzz_1e21_V_per_m2": 2.33, "asymmetry": 0.0, "isotope": "43Ca", "quadrupole_coupling_size_MHz": 2.3, "highest_NQR_line_MHz": 0.492}, "Ca2": {"Vzz_1e21_V_per_m2": -1.85, "asymmetry": 0.0, "isotope": "43Ca", "quadrupole_coupling_size_MHz": 1.82, "highest_NQR_line_MHz": 0.391}, "In": {"Vzz_1e21_V_per_m2": 1.34, "asymmetry": 0.0, "Vzz_axis": "along c (towards a neighbouring Ca)", "isotope": "115In", "quadrupole_coupling_size_MHz": 25.0, "highest_NQR_line_MHz": 4.16}}}, "structure": {"cell": {"a": 5.583, "c": 10.104}, "sites": [["Ca", "2b", 0, 0, 0.25], ["Ca", "4f", "1/3", "2/3", 0.574], ["In", "2c", "1/3", "2/3", 0.25]], "relaxed_in": "r²SCAN", "starting_structure": "a calculated one from the Alexandria database"}, "ground_state": {"method": "r²SCAN", "program": "dft", "energy_above_hull_meV_per_atom": 29, "magnetic_order": "ferromagnetic", "kind_of_order_is_decided_in_this_method": false}, "notes_on_the_results": {"notes": ["By Löwdin's projections in the DFT code, In's p orbital along the axis of Vzz holds 1.08 electrons, and the two across it 1.09 each on average. These counts move charge from anions to cations, so they compare only between sites with like neighbours, and to about 0.03 electron. In our tests an imbalance of under 0.2 electron followed the gradient poorly.", "At Ca1 and Ca2, a coarser mesh of k-points may change the gradient by up to a quarter, or by 0.04 × 10²¹ V/m² where it is small.", "The remaining notes are on the crystal's structure and ground state.", "The magnetic order is undecided, since a rougher run with opposed spins, which are slight within the atomic spheres, ended near or below parallel spins and wasn't followed up. DFT often gives a metal weak moments that the real one lacks, so this one's may not be real."]}, "run_times": {"this_property": ["r²SCAN single point with electric field gradients (8 atoms, 1,800 k-points, spin-polarised): 2.5 min on 4 vCPUs (Intel Xeon).", "r²SCAN single point with electric field gradients on a coarser k-mesh as a check (8 atoms, 1,008 k-points, spin-polarised): 1.7 min on 4 vCPUs (Intel Xeon).", "r²SCAN single point, 2 runs (8 atoms, 405 k-points, spin-polarised): 57 to 68 s each on 4 vCPUs (AMD EPYC).", "Together these used 25 vCPU-minutes."]}}